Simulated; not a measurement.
{"formula": "C10H8Cl2N2S2Si", "space_group": "P-1", "property": "electric field gradients and quadrupole couplings", "method": {"name": "r²SCAN+rVV10", "program": "dft", "known_error": "In our tests on 74 crystals, 83 quadrupole couplings of various elements lay typically 10% from the measured ones, and within 25% four times in five, though small ones can be far off."}, "notes": ["The gradients are for atoms at rest. Vzz is the tensor's principal value of largest size. A coupling is the size of eQVzz/h, for the isotope's tabulated quadrupole moment Q (Stone, IAEA, INDC(NDS)-0833, 2021). A site's number counts its element's sites in the structure's order.", "Our tests had no ²H, and no ¹⁴N in a molecule. Where water or a CH₃, NH₃ or NH₄ group turns, a measured coupling is an average, and can be far smaller.", "The remaining notes are on the crystal's structure and ground state.", "In a crystal of molecules, the gap in r²SCAN+rVV10 was typically 35 to 45% narrower than by G₀W₀ in our tests."], "caution": "Some of these results are doubtful; see the notes after them.", "structure": {"cell": {"a": 6.963, "b": 8.034, "c": 12.055, "alpha": 83.22, "beta": 87.16, "gamma": 67.05}, "sites": [["N", "2i", 0.1698, 0.2041, 0.386], ["N", "2i", 0.3242, 0.0735, 0.1872], ["H", "2i", 0.1972, 0.9682, 0.4854], ["H", "2i", 0.2093, 0.0052, 0.9303], ["H", "2i", 0.21, 0.3168, 0.9177], ["H", "2i", 0.2734, 0.5575, 0.4495], ["H", "2i", 0.3288, 0.058, 0.6487], ["H", "2i", 0.3665, 0.3579, 0.6287], ["H", "2i", 0.4885, 0.6233, 0.1703], ["H", "2i", 0.4748, 0.2462, 0.136], ["Si", "2i", 0.0481, 0.2096, 0.2438], ["C", "2i", 0.1881, 0.3672, 0.3731], ["C", "2i", 0.2178, 0.0956, 0.4823], ["C", "2i", 0.2615, 0.4261, 0.4598], ["C", "2i", 0.2909, 0.1469, 0.5713], ["C", "2i", 0.3128, 0.3136, 0.5593], ["C", "2i", 0.3245, 0.9034, 0.1996], ["C", "2i", 0.34, 0.0331, 0.894], ["C", "2i", 0.3407, 0.2077, 0.8853], ["C", "2i", 0.4914, 0.758, 0.1621], ["C", "2i", 0.4876, 0.1067, 0.1421], ["S", "2i", 0.0944, 0.9113, 0.2642], ["S", "2i", 0.0989, 0.4728, 0.2418], ["Cl", "2i", 0.0822, 0.7205, 0.9242], ["Cl", "2i", 0.261, 0.7059, 0.6765]], "relaxed_in": "r²SCAN+rVV10", "starting_structure": "a measured one from the Crystallography Open Database"}, "values": {"sites": {"N1": {"Vzz_1e21_V_per_m2": -3.09, "asymmetry": 0.95, "isotope": "14N", "quadrupole_coupling_size_MHz": 1.53, "highest_NQR_line_MHz": 1.51}, "N2": {"Vzz_1e21_V_per_m2": 3.01, "asymmetry": 0.99, "isotope": "14N", "quadrupole_coupling_size_MHz": 1.49, "highest_NQR_line_MHz": 1.48}, "H1": {"Vzz_1e21_V_per_m2": 2.78, "asymmetry": 0.05, "isotope": "2H", "quadrupole_coupling_size_MHz": 0.192, "highest_NQR_line_MHz": 0.146}, "H2": {"Vzz_1e21_V_per_m2": 2.86, "asymmetry": 0.06, "isotope": "2H", "quadrupole_coupling_size_MHz": 0.198, "highest_NQR_line_MHz": 0.151}, "H3": {"Vzz_1e21_V_per_m2": 2.8, "asymmetry": 0.02, "isotope": "2H", "quadrupole_coupling_size_MHz": 0.194, "highest_NQR_line_MHz": 0.146}, "H4": {"Vzz_1e21_V_per_m2": 2.87, "asymmetry": 0.06, "isotope": "2H", "quadrupole_coupling_size_MHz": 0.198, "highest_NQR_line_MHz": 0.151}, "H5": {"Vzz_1e21_V_per_m2": 2.88, "asymmetry": 0.06, "isotope": "2H", "quadrupole_coupling_size_MHz": 0.199, "highest_NQR_line_MHz": 0.152}, "H6": {"Vzz_1e21_V_per_m2": 2.82, "asymmetry": 0.04, "isotope": "2H", "quadrupole_coupling_size_MHz": 0.195, "highest_NQR_line_MHz": 0.148}, "H7": {"Vzz_1e21_V_per_m2": 2.84, "asymmetry": 0.06, "isotope": "2H", "quadrupole_coupling_size_MHz": 0.197, "highest_NQR_line_MHz": 0.151}, "H8": {"Vzz_1e21_V_per_m2": 2.8, "asymmetry": 0.06, "isotope": "2H", "quadrupole_coupling_size_MHz": 0.193, "highest_NQR_line_MHz": 0.148}, "Si": {"Vzz_1e21_V_per_m2": -1.8, "asymmetry": 0.21}, "C1": {"Vzz_1e21_V_per_m2": -2.24, "asymmetry": 0.89}, "C2": {"Vzz_1e21_V_per_m2": -3.11, "asymmetry": 0.91}, "C3": {"Vzz_1e21_V_per_m2": 2.41, "asymmetry": 0.32}, "C4": {"Vzz_1e21_V_per_m2": 2.5, "asymmetry": 0.08}, "C5": {"Vzz_1e21_V_per_m2": 4.17, "asymmetry": 0.06}, "C6": {"Vzz_1e21_V_per_m2": -2.25, "asymmetry": 0.86}, "C7": {"Vzz_1e21_V_per_m2": 2.72, "asymmetry": 0.22}, "C8": {"Vzz_1e21_V_per_m2": 4.31, "asymmetry": 0.07}, "C9": {"Vzz_1e21_V_per_m2": 2.41, "asymmetry": 0.35}, "C10": {"Vzz_1e21_V_per_m2": -3.21, "asymmetry": 0.87}, "S1": {"Vzz_1e21_V_per_m2": 18.3, "asymmetry": 0.6, "isotope": "33S", "quadrupole_coupling_size_MHz": 30.7, "highest_NQR_line_MHz": 16.3}, "S2": {"Vzz_1e21_V_per_m2": 18.4, "asymmetry": 0.57, "isotope": "33S", "quadrupole_coupling_size_MHz": 30.9, "highest_NQR_line_MHz": 16.3}, "Cl1": {"Vzz_1e21_V_per_m2": 18.8, "asymmetry": 0.08, "Vzz_axis": "towards a neighbouring Si", "isotope": "35Cl", "quadrupole_coupling_size_MHz": 37.1, "highest_NQR_line_MHz": 18.6}, "Cl2": {"Vzz_1e21_V_per_m2": 18.0, "asymmetry": 0.08, "Vzz_axis": "towards a neighbouring Si", "isotope": "35Cl", "quadrupole_coupling_size_MHz": 35.6, "highest_NQR_line_MHz": 17.8}}}, "ground_state": {"method": "r²SCAN+rVV10", "program": "dft", "energy_above_hull_meV_per_atom": 245, "magnetic_order": "none"}, "notes_on_the_results": {"notes": ["By Löwdin's projections, Cl1's p orbital along the axis of Vzz holds 1.60 electrons, and the two across it 1.94 each on average; Cl2's p orbital along the axis of Vzz holds 1.61 electrons, and the two across it 1.94 each on average. These counts move charge from anions to cations, so they compare only between sites with like neighbours, and to about 0.03 electron. In our tests such counts followed large changes of a gradient, but not always those of about 10%.", "Where the asymmetry is near 1, Vzz's sign and axis say little."]}, "run_times": {"this_property": ["r²SCAN+rVV10 single point with electric field gradients (50 atoms, 80 k-points): 25 s on 16 vCPUs (AMD EPYC).", "r²SCAN+rVV10 single point (50 atoms, 80 k-points): 40 s on 16 vCPUs (AMD EPYC).", "Together these used 17 vCPU-minutes."]}}